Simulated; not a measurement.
{"formula": "SrCa4Pd2", "space_group": "P2_1/m", "property": "relaxed structure and formation energy", "method": {"name": "r²SCAN", "program": "dft", "known_error": "On alloys and other crystals with few anions or none in our tests, it missed measured formation enthalpies by 0.05 eV per atom and volumes by 1.5% on average. Its competing phases and elements may have used any of our builds. Put on one zero, their energies agreed within 0.13 meV per atom in nine of ten, but about one magnetic run in fifty ended in another state."}, "notes": ["A learned potential took the relaxation's first steps, and DFT finished it. No distortion of lower symmetry was looked for, except any that an order of spins or orbitals brings, so the crystal may be unstable against one.", "The hull is built from a list of measured and predicted phases of these elements, in the same method. Most of those were relaxed by a learned potential and then loosely by DFT, which in a few left the potential's cell as it was.", "In our tests the cohesive energies of 22 transition metals missed by 0.4 eV per atom on average, and a compound carries its elements' errors in proportion.", "The states at the Fermi level are averaged over about 0.1 eV.", "A label such as Ca1 counts that element's sites, in the structure's order.", "The formation energy is relative to fcc Sr (ferromagnetic in r²SCAN, unlike the real metal; the moments lower that metal by about 8 meV per Sr atom), fcc Ca and fcc Pd (ferromagnetic in r²SCAN, unlike the real metal; the moments lower that metal by about 10 meV per Pd atom).", "Our list of phases has no other structure of this formula, so none was compared."], "values": {"formation_energy_eV_per_atom": -0.416, "energy_above_hull_meV_per_atom": 53, "cohesive_energy_eV_per_atom": 3.03, "band_gap_eV": 0.0, "states_at_fermi_level_per_eV_per_atom": 0.49, "unenhanced_sommerfeld_coefficient_mJ_per_K2_per_mol_of_atoms": 1.15, "density_g_per_cm3": 3.5, "volume_Å3_per_atom": 31.22, "magnetic_order": "none", "dimensions_of_bonding": 3, "is_polar": false, "nearest_neighbours_Å": {"Ca–Pd": 2.9, "Sr–Pd": 3.11}, "neighbours": {"Sr": "3 Pd (1 at 3.11 and 2 at 3.56 Å) and 6 Ca at 3.69 to 3.93 Å", "Ca1": "4 Pd (1 at 2.90, 1 at 2.99 and 2 at 3.47 Å, the nearest two 103° apart), 4 Ca (2 at 3.46 and 2 at 3.55 Å) and 1 Sr at 3.69 Å", "Ca2": "2 Pd at 3.03 and 3.04 Å (127° apart) and 1 Sr at 3.74 Å", "Ca3": "4 Pd at 3.01 to 3.13 Å, 5 Ca at 3.36 to 3.64 Å and 2 Sr at 3.80 and 3.93 Å", "Pd1": "8 Ca at 2.99 to 3.47 Å and 1 Sr at 3.11 Å", "Pd2": "6 Ca at 2.90 to 3.10 Å and 2 Sr at 3.56 Å"}, "shortest_distances_of_other_pairs_Å": {"Pd–Pd": 3.97}, "lowest_mixture_of_other_formulas": [{"formula": "Ca7Pd3", "space_group": "Pnma", "share_of_atoms": 0.816, "formation_energy_eV_per_atom": -0.503, "structure_is_by_analogy": true}, {"formula": "Sr4Pd", "space_group": "I4/mmm", "share_of_atoms": 0.143, "formation_energy_eV_per_atom": -0.294, "structure_is_from": "OQMD"}, {"formula": "Sr7Pd3", "space_group": "Pnma", "share_of_atoms": 0.041, "formation_energy_eV_per_atom": -0.425, "structure_is_by_analogy": true}], "energy_above_that_mixture_meV_per_atom": 53}, "structure": {"cell": {"a": 8.035, "b": 6.717, "c": 8.825, "beta": 113.43}, "sites": [["Sr", "2e", 0.003, 0.25, 0.3369], ["Ca", "2e", 0.3294, 0.25, 0.7723], ["Ca", "2e", 0.6248, 0.25, 0.483], ["Ca", "4f", 0.2466, 0.0001, 0.0779], ["Pd", "2e", 0.5869, 0.25, 0.1274], ["Pd", "2e", 0.9764, 0.25, 0.7895]], "relaxed_in": "r²SCAN", "before_relaxation": {"source": "a calculated one from the Alexandria database", "space_group": "P2_1/m", "cell": {"a": 8.106, "b": 6.692, "c": 8.746, "beta": 112.85}, "sites": [["Sr", "2e", 0.0012, 0.25, 0.3408], ["Ca", "2e", 0.3348, 0.25, 0.7708], ["Ca", "2e", 0.6204, 0.25, 0.4825], ["Ca", "4f", 0.2444, 0.0001, 0.0786], ["Pd", "2e", 0.5863, 0.25, 0.1275], ["Pd", "2e", 0.9772, 0.25, 0.7815]]}}, "notes_on_the_results": {"notes": ["No moments survive from a start with parallel spins."]}, "run_times": {"relaxation_and_ground_state": ["The learned potential PET-MAD, first guess at the structure, which DFT may not use (14 atoms): 11 s on 4 vCPUs (Intel Xeon).", "r²SCAN single point, 2 runs (14 atoms): 32 s (72 k-points, light settings) and 73 s (24 k-points, spin-polarised) on 4 vCPUs (Intel Xeon).", "r²SCAN single point, 2 runs (14 atoms): 12 s (216 k-points) and 38 s (72 k-points, spin-polarised, light settings) on 16 vCPUs.", "r²SCAN relaxation (14 atoms, 96 k-points, 4 steps): 30 s on 16 vCPUs (Intel Xeon).", "r²SCAN single point with band energies (14 atoms, 120 k-points, bands at 180 k-points): 20 s on 16 vCPUs (AMD EPYC).", "Together these used 34 vCPU-minutes."]}}